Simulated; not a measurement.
{"step": "Si–Si + H₂ → Si–H + H–Si", "site": "a vacancy of O", "place": "3.0 Å into the amorphous SiO₂ from interface 1, the metal face, (0001), of Al₀.₂₅Ga₀.₇₅N under SiO₂", "stack": "SiO₂ on the polar faces of Al₀.₂₅Ga₀.₇₅N", "series": ["the reactions of one O vacancy (at O263, a vacancy of O) in a stack of SiO₂ on the polar faces of Al₀.₂₅Ga₀.₇₅N, by the reagent", "the step Si–Si + H₂ → Si–H + H–Si, at the O vacancy of amorphous SiO₂ in a stack of SiO₂ on the polar faces of Al₀.₂₅Ga₀.₇₅N, by its depth at interface 1, the metal face, (0001), of Al₀.₂₅Ga₀.₇₅N under SiO₂"], "model": "The clean cell has 266 atoms and is 11.5 × 11.5 Å in the plane. It repeats 12 Å of Al₀.₂₅Ga₀.₇₅N and 13 Å of amorphous SiO₂, with no vacuum. In the plane the Al₀.₂₅Ga₀.₇₅N has r²SCAN's lattice constant of GaN (a = 3.184 Å). About a quarter of each plane's cations are Al, at random, but its band edges are an ordered alloy's. The film is one small, fully bonded network of about 2.3 g/cm³, which stands in for the glass. Interface 1 has nine Ga–O and three Al–O bonds to the film. Interface 2 has seven N–Si and four N–Ga bonds to the film, with four Ga atoms in the film beside it. Both faces' bonding was chosen by counting electrons, to fill every bond and to offset the crystal's polarisation. The cell has one threefold Al atom and three threefold O atoms. The cell began with the bonds of a model of SiO₂ on the polar faces of GaN. That is one of 48 networks that were annealed by switching bonds under a model of springs, with six H atoms on chosen sorts of site. The learned potential PET-MAD relaxed the lowest, and r²SCAN chose among eight for a low energy, a clean gap, a small field in the channel and a usual density. The cell was aged until 47 anneals and pushes with PET-MAD proposed nothing that r²SCAN put 0.01 eV lower. r²SCAN then relaxed its atoms and its period. A real interface has many local structures, and this is only one.", "method": "Plane-wave PAW DFT in our DFT code, with waves that fade out about a cutoff of 510 eV and end at 561, the one k-point (¼, ¼, ¼) and 0.01 eV of Gaussian smearing. A model of springs sketched routes for this step, with its possible partners and the sides from which they meet. A learned potential followed those, and proposed 4 routes. The meta-GGA r²SCAN took a single point at each one's top, and relaxed the ends of the lowest 1, with all atoms free in a fixed lattice. It ran a climbing-image nudged elastic band of five inner images on 1 of them. The screened hybrid HSE06 then relaxed that route's ends and band again. The values in the double range-separated hybrid HISS are single points on HSE06's structures. The values in r²SCAN+rVV10 and the GGA RPBE are single points on r²SCAN's structures. The periodic images of each stage's fitted dipole are removed by this study's own model of layered dielectrics. Every functional's start, top and end were solved with a search for lower electronic states. This is one step at one site of one model, and another mechanism can be lower. The energies have no vibrations, tunnelling or temperature.", "known_errors": "Against 10 measured activation energies of H₂'s reaction with dangling bonds and of the H's loss, with zero-point terms, HSE06 was 0.35 eV off on average (16% of their size). That missed our marks, but beat predicting no change between like cases. The others' mean misses were: HISS 0.36 eV (17%), r²SCAN 0.39 eV (18%). At the Si and Ge of a channel, its barriers counted from H₂ in the gas were on average 0.33 eV too low (21%), and its energies to free an H atom 0.48 eV too high (18%). Some of the measured barriers count from H₂ dissolved in the oxide, which could move that first error by 0.1 eV (6%) either way. Those are all in Si, SiGe, SiC or SiO₂, and no other material's, passivant's or step's energy was checked. In 162 cases drawn at random, a wider search from another seed found a top over 0.1 eV lower in r²SCAN for 11, by up to 1.05 eV (65% of its barrier). In 124 cases, VASP's r²SCAN barrier on the same structures differed by 0.01 eV on average (0.9%). A site alone was relaxed once from the clean stack's structure, with no search for lower forms. ", "notes": ["In HSE06 the program warned that an end may lie above its minimum, which would make the barrier from it too low."], "conventions": "The reaction energy is the end's less the start's. Each is this route's own local minimum, with the reactants or the products side by side, and their lowest form can lie well under it. Atoms keep their numbers in the clean stack, but for added ones and the site's own H, which follow those, and z runs across the layers. Each near atom is given in one periodic image, so a bond may cross the cell's edge. An IAO charge is an atom's charge in our DFT code's intrinsic atomic orbitals.", "bonds_in_HSE06": {"broken": ["Ga142–O154", "Al144–O154", "Si178–Si181", "H267–H268"], "formed": ["Al141–O154", "Ga150–O243", "Si178–H268", "Si181–H267"]}, "barrier_eV": {"HSE06": 0.61, "HISS": 0.64, "r²SCAN": 0.56, "r²SCAN+rVV10": 0.56, "RPBE": 0.68}, "reverse_barrier_eV": {"HSE06": 1.93, "HISS": 2.18, "r²SCAN": 1.85, "r²SCAN+rVV10": 1.84, "RPBE": 1.56}, "reaction_energy_eV": {"HSE06": -1.32, "HISS": -1.54, "r²SCAN": -1.3, "r²SCAN+rVV10": -1.28, "RPBE": -0.88}, "eV over the neutral site alone and H₂ in the gas": {"start": {"HSE06": 0.76, "HISS": 0.81, "r²SCAN": 0.67, "r²SCAN+rVV10": 0.56, "RPBE": 0.86}, "top": {"HSE06": 1.37, "HISS": 1.45, "r²SCAN": 1.22, "r²SCAN+rVV10": 1.12, "RPBE": 1.54}, "end": {"HSE06": -0.56, "HISS": -0.73, "r²SCAN": -0.63, "r²SCAN+rVV10": -0.72, "RPBE": -0.02}}, "agreement_of_the_functionals": {"spread_of_the_barrier": "0.12 eV, or 20% of HSE06's barrier", "all_give_the_reaction_energy_one_sign": true}, "paths": {"HSE06": {"distance_along_it_angstrom": [0.0, 1.54, 2.93, 4.58, 6.57, 8.42, 10.49], "uncorrected_energy_eV": [0.0, -0.02, 0.61, -0.56, -0.52, -0.81, -1.32], "lengths_angstrom": {"Al141–O154": [3.64, 3.77, 3.71, 3.68, 3.28, 2.07, 1.74], "Ga142–O154": [2.21, 1.89, 1.88, 1.88, 1.85, 2.09, 3.31], "Al144–O154": [2.0, 2.94, 3.07, 3.19, 3.58, 3.51, 3.68], "Ga150–O243": [2.99, 3.09, 2.99, 2.74, 2.19, 2.17, 2.13], "Si178–Si181": [2.41, 2.42, 2.72, 3.25, 3.89, 4.0, 4.11], "Si178–H268": [2.59, 2.54, 2.48, 2.26, 1.58, 1.49, 1.51], "Si181–H267": [2.7, 2.81, 1.98, 1.61, 1.45, 1.46, 1.46], "H267–H268": [0.76, 0.77, 0.96, 2.01, 1.89, 2.09, 2.29]}}, "r²SCAN": {"distance_along_it_angstrom": [0.0, 1.39, 2.67, 4.28, 6.41, 8.23, 10.18], "uncorrected_energy_eV": [0.0, 0.02, 0.56, -0.58, -0.53, -0.86, -1.29], "lengths_angstrom": {"Al141–O154": [3.64, 3.77, 3.72, 3.67, 3.23, 1.95, 1.74], "Ga142–O154": [2.19, 1.89, 1.87, 1.88, 1.85, 2.21, 3.31], "Al144–O154": [2.01, 2.89, 3.06, 3.2, 3.61, 3.53, 3.67], "Ga150–O243": [3.0, 3.05, 2.99, 2.76, 2.19, 2.17, 2.14], "Si178–Si181": [2.41, 2.43, 2.71, 3.25, 3.89, 4.03, 4.13], "Si178–H268": [2.6, 2.6, 2.48, 2.26, 1.55, 1.49, 1.51], "Si181–H267": [2.71, 2.77, 1.99, 1.61, 1.45, 1.46, 1.46], "H267–H268": [0.76, 0.77, 0.96, 2.01, 1.91, 2.17, 2.31]}}}, "hydrogen's_vibrations_in_r²SCAN": {"moving_atoms_with_all_others_held": ["H267", "H268"], "harmonic_modes_per_cm": {"start": [314, 456, 707, 777, 964, 4155], "top": [125, 636, 865, 1175, 1311, 1882], "end": [785, 833, 877, 908, 1990, 2336], "H₂ in the gas": [4437]}, "note": "The top's unstable mode needs atoms that are held here, so it isn't among these, and the top's zero-point term keeps a mode too many.", "zero_point_energy_to_add_eV": {"barrier": {"H": -0.086, "D": -0.061}, "top_over_H₂_in_the_gas": {"H": 0.1, "D": 0.07}, "reverse_barrier": {"H": -0.108, "D": -0.076}, "reaction_energy": {"H": 0.022, "D": 0.016}}}, "rates": {"about": "Estimates as (kT/h) exp(−barrier/kT), with any zero-point term above, and with no entropy or tunnelling. They are for atoms that already lie as at that end, so the supply of a reactant isn't in them. A barrier under 0.15 eV has none, nor has a path with no top between its ends, or an end that is held or that lies over a dip. The isotope ratio is from the harmonic partition functions of the modes above. An error of 0.1 eV is a factor of 18 at 125 °C, and of 6 at 400 °C.", "forward at 125 °C": {"log10_per_second": {"HSE06": 6.3, "HISS": 5.9, "r²SCAN": 6.9, "r²SCAN+rVV10": 6.9, "RPBE": 5.4}, "spread_in_decades": 1.5, "rate_over_that_with_D_for_every_moving_H": 2.2}, "forward at 400 °C": {"log10_per_second": {"HSE06": 9.2, "HISS": 9.0, "r²SCAN": 9.6, "r²SCAN+rVV10": 9.6, "RPBE": 8.7}, "spread_in_decades": 0.9, "rate_over_that_with_D_for_every_moving_H": 1.7}, "reverse at 125 °C": {"log10_per_second": {"HSE06": -10.1, "HISS": -13.3, "r²SCAN": -9.1, "r²SCAN+rVV10": -9.0, "RPBE": -5.5}, "spread_in_decades": 7.8, "rate_over_that_with_D_for_every_moving_H": 2.0}, "reverse at 400 °C": {"log10_per_second": {"HSE06": -0.5, "HISS": -2.4, "r²SCAN": 0.1, "r²SCAN+rVV10": 0.2, "RPBE": 2.3}, "spread_in_decades": 4.7, "rate_over_that_with_D_for_every_moving_H": 1.4}}, "electrons_in_HSE06": {"gap of Al₀.₂₅Ga₀.₇₅N, eV": 3.72, "start": {"iao_charges": {"H267": 0.04, "H268": 0.08, "Si178": 1.35, "Si181": 1.4}, "localised orbitals over the valence edge of Al₀.₂₅Ga₀.₇₅N": [{"eV": -0.05, "spin": "both", "filling": 1.0, "largest_shares": {"Si178": 0.21, "Si181": 0.2, "O265": 0.08, "O154": 0.08}}]}, "top": {"iao_charges": {"H267": 0.07, "H268": -0.16, "Si178": 1.52, "Si181": 1.49}, "localised orbitals over the valence edge of Al₀.₂₅Ga₀.₇₅N": [{"eV": 0.13, "spin": "both", "filling": 1.0, "largest_shares": {"H268": 0.18, "Si181": 0.12, "H267": 0.12, "Si178": 0.11}}]}, "end": {"iao_charges": {"H267": -0.2, "H268": -0.24, "Si178": 1.6, "Si181": 1.59}}}, "ends_in_HSE06": {"start": [{"atom": "H267", "bonds_angstrom": {"H268": 0.758}}, {"atom": "H268", "bonds_angstrom": {"H267": 0.758}}, {"atom": "Si178", "bonds_angstrom": {"O219": 1.624, "O223": 1.632, "O154": 1.701, "Si181": 2.41}, "bond_angles_degrees": [104.1, 104.9, 107.4, 110.4, 114.1, 115.4]}, {"atom": "Si181", "bonds_angstrom": {"O264": 1.619, "O245": 1.626, "O265": 1.644, "Si178": 2.41}, "bond_angles_degrees": [96.7, 108.8, 108.9, 109.3, 114.3, 117.9]}], "end": [{"atom": "H267", "bonds_angstrom": {"Si181": 1.457}}, {"atom": "H268", "bonds_angstrom": {"Si178": 1.509}}, {"atom": "Si178", "bonds_angstrom": {"H268": 1.509, "O219": 1.604, "O154": 1.604, "O223": 1.611}, "bond_angles_degrees": [104.5, 105.3, 106.8, 109.4, 109.8, 120.6]}, {"atom": "Si181", "bonds_angstrom": {"H267": 1.457, "O264": 1.617, "O245": 1.618, "O265": 1.65}, "bond_angles_degrees": [107.2, 108.0, 108.0, 109.0, 111.7, 112.7]}]}, "near_atoms_in_HSE06_angstrom": {"start": {"H268": [0.52, -0.62, 0.17], "H267": [0.56, 0.14, 0.17], "Al144": [-0.59, -0.09, -1.48], "Si178": [-1.51, 0.05, 1.63], "O219": [-1.15, -1.53, 1.6], "O154": [-1.84, 0.43, 0.0], "O261": [1.82, 1.9, 0.11], "N131": [0.79, -1.36, -2.1], "N132": [-0.04, 1.59, -2.18], "Si181": [0.3, 1.32, 2.58], "O241": [2.94, -0.53, 0.26], "O265": [1.84, 0.78, 2.32], "Si204": [2.76, 0.91, 0.97], "N126": [-2.2, -0.73, -2.27], "Ga147": [2.66, -0.89, -1.51], "O229": [0.36, -3.26, 0.43], "Ga139": [1.78, 2.15, -1.66], "Si197": [-0.43, -2.97, 1.81], "Ga143": [0.39, -3.2, -1.41], "O245": [0.25, 2.91, 2.27], "Ga137": [-1.21, 3.04, -1.68], "Ga142": [-3.38, 0.63, -1.57], "O223": [-2.78, 0.18, 2.65], "Al141": [-2.7, -2.48, -2.01], "O264": [-0.09, 1.08, 4.13], "Si191": [0.04, 4.27, 1.43], "O243": [4.27, 1.6, 1.07], "O259": [-1.62, -4.07, 2.03], "Ga150": [4.91, 1.41, -1.85], "Si203": [-3.7, -0.02, 3.97], "Si190": [0.17, 1.57, 5.65], "O211": [3.91, 1.25, 4.31], "O231": [1.73, 1.93, 5.74]}, "top, those over 0.1 Å from the start": {"H268": [0.0, 0.0, 0.0], "H267": [-0.25, 0.41, 0.84], "Al144": [-0.34, -0.13, -1.68], "Si178": [-1.89, -0.05, 1.6], "O219": [-1.4, -1.59, 1.52], "O154": [-2.61, 0.51, 0.29], "N131": [0.93, -1.41, -2.19], "N132": [0.03, 1.63, -2.24], "N126": [-2.08, -0.68, -2.2], "Si197": [-0.55, -2.97, 1.77], "O245": [0.16, 2.88, 2.22], "Ga142": [-3.35, 0.65, -1.43], "O223": [-2.76, 0.13, 2.92], "Al141": [-2.61, -2.43, -1.98], "O264": [-0.2, 1.02, 4.04], "Si203": [-3.82, -0.06, 4.12], "Si190": [0.05, 1.52, 5.57], "O231": [1.61, 1.87, 5.67]}, "end, those over 0.1 Å from the start": {"H268": [-1.88, 0.38, 0.62], "H267": [0.13, 0.52, 1.7], "Al144": [-0.44, -0.06, -1.96], "Si178": [-2.28, -0.9, 1.31], "O219": [-0.98, -1.62, 1.9], "O154": [-2.91, -1.8, 0.14], "O261": [1.92, 2.03, 0.06], "N132": [-0.02, 1.71, -2.23], "Si181": [0.86, 1.4, 2.6], "O265": [2.47, 1.16, 2.32], "Si204": [2.96, 1.05, 0.78], "N126": [-2.17, -0.58, -2.25], "Ga139": [1.8, 2.24, -1.71], "Si197": [-0.33, -3.1, 1.88], "O245": [0.43, 2.94, 2.3], "Ga137": [-1.21, 3.14, -1.7], "Ga142": [-3.5, 0.74, -1.9], "O223": [-3.18, -0.45, 2.56], "Al141": [-2.73, -2.31, -1.52], "O264": [0.43, 1.05, 4.12], "O243": [4.53, 1.67, 0.41], "O259": [-1.54, -4.2, 2.03], "Ga150": [4.85, 1.49, -1.69], "Si203": [-3.91, -0.31, 3.99], "Si190": [0.3, 1.5, 5.66], "O211": [3.77, 1.12, 4.57], "O231": [1.75, 1.99, 6.11]}}, "run_times": ["r²SCAN relaxation in our DFT code (266 atoms): 43 s on 16 vCPUs (AMD EPYC).", "r²SCAN single point with a search for lower states in our DFT code, 5 runs (265 to 267 atoms): 146 to 175 s each on 16 vCPUs (AMD EPYC).", "sketches of the reaction's routes from a model of springs: 4 s on 2 vCPUs (AMD EPYC).", "searches for saddles and their ends with a learned potential, and not DFT (267 atoms): 61 s on one shared H100.", "r²SCAN single point in our DFT code, 4 runs (267 atoms): 42 to 179 s each on 16 vCPUs (AMD EPYC, Intel Xeon).", "r²SCAN relaxation of a reaction's end in our DFT code, 3 runs (265 to 267 atoms): 128 to 582 s each on 16 vCPUs (AMD EPYC, Intel Xeon).", "r²SCAN elastic band in our DFT code (267 atoms): 1,875 s on 16 vCPUs (AMD EPYC).", "HSE06 relaxation in our DFT code (266 atoms): 25 s on one H100.", "HSE06 single point with a search for lower states in our DFT code (266 atoms): 35 s on one H200.", "HSE06 relaxation of a reaction's end in our DFT code, 3 runs (265 to 267 atoms): 448 to 845 s each on 16 vCPUs (AMD EPYC 9755, Intel Xeon, Intel Xeon 6975P-C).", "HSE06 elastic band in our DFT code (267 atoms): 3,535 s on 32 vCPUs (AMD EPYC).", "HSE06 single point with a search for lower states in our DFT code, 4 runs (265 to 267 atoms): 575 to 905 s each on 32 vCPUs (AMD EPYC).", "HISS single point with a search for lower states in our DFT code, 4 runs (265 to 267 atoms): 659 to 1,856 s each on 32 vCPUs (AMD EPYC, Intel Xeon).", "HISS single point with a search for lower states in our DFT code (266 atoms): 73 s on one H100.", "RPBE single point with a search for lower states in our DFT code, 5 runs (265 to 267 atoms): 102 to 146 s each on 16 vCPUs (AMD EPYC, Intel Xeon).", "r²SCAN+rVV10 single point with a search for lower states in our DFT code, 5 runs (265 to 267 atoms): 139 to 223 s each on 16 vCPUs (AMD EPYC, Intel Xeon).", "r²SCAN displacements of hydrogen in our DFT code, 3 runs (267 atoms): 323 to 526 s each on 16 vCPUs (AMD EPYC, Intel Xeon)."]}